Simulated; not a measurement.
{"formula": "C10H5F4MnO2", "space_group": "P-1", "property": "spin–orbit splittings at the band edges", "method": {"name": "r²SCAN with spin–orbit coupling", "program": "dft", "known_error": "In our tests on 11 semiconductors with no atom heavier than tellurium, r²SCAN's split-off energies were typically 5% under the measured ones (in Carrier and Wei, arXiv:cond-mat/0403409), while its gaps are usually too narrow, and its spin splittings have had only one test against measurement (Sakano et al., arXiv:1205.3005)."}, "notes": ["The bands, and so the gap, were made self-consistent with spin–orbit coupling, with no atom moved.", "The crystal has an inversion, which with time reversal keeps every level twofold, so no band's spins are split.", "Coordinates of k are in the reciprocal axes of the conventional cell.", "The remaining notes are on the crystal's structure and ground state.", "In a crystal of molecules, the gap in r²SCAN+rVV10 was typically 35 to 45% narrower than by G₀W₀ in our tests."], "caution": "The crystal's structure or ground state is in some doubt; see the notes after the results.", "values": {"r²SCAN_gap_without_the_coupling_eV": 3.38, "r²SCAN_gap_with_the_coupling_eV": 3.38, "valence_top_at": "near k = (−0.04, 0.42, 0.42)", "conduction_bottom_at": "near k = (0, 0.25, 0.42)", "valence_spin_splitting_meV": 0, "valence_spin_splitting_coefficient_α_eV_Å": 0, "conduction_spin_splitting_meV": 0, "conduction_spin_splitting_coefficient_α_eV_Å": 0}, "structure": {"cell": {"a": 6.407, "b": 6.671, "c": 11.462, "alpha": 82.24, "beta": 90.74, "gamma": 73.88}, "sites": [["Mn", "2i", 0.0359, 0.2392, 0.2237], ["H", "2i", 0.3038, 0.4787, 0.1004], ["H", "2i", 0.2999, 0.45, 0.3361], ["H", "2i", 0.3267, 0.098, 0.042], ["H", "2i", 0.3277, 0.0487, 0.4247], ["H", "2i", 0.3423, 0.8303, 0.2409], ["C", "2i", 0.0958, 0.9238, 0.6888], ["C", "2i", 0.1154, 0.7904, 0.8998], ["C", "2i", 0.1555, 0.552, 0.6883], ["C", "2i", 0.1602, 0.4574, 0.8043], ["C", "2i", 0.235, 0.5229, 0.5855], ["C", "2i", 0.3143, 0.3379, 0.1612], ["C", "2i", 0.3144, 0.3219, 0.2858], ["C", "2i", 0.3272, 0.136, 0.1304], ["C", "2i", 0.3266, 0.1104, 0.3326], ["C", "2i", 0.3346, -0.0051, 0.2358], ["O", "2i", 0.181, 0.0266, 0.6296], ["O", "2i", 0.2143, 0.8109, 0.9798], ["F", "2i", 0.0646, 0.2994, 0.8314], ["F", "2i", 0.1863, 0.6649, 0.4888], ["F", "2i", 0.3761, 0.3495, 0.5593], ["F", "2i", 0.3478, 0.3985, 0.8744]], "relaxed_in": "r²SCAN+rVV10", "starting_structure": "a measured one from the Crystallography Open Database"}, "ground_state": {"method": "r²SCAN+rVV10", "program": "dft", "energy_above_hull_meV_per_atom": 502, "magnetic_order": "none"}, "notes_on_the_results": {"notes": ["Without the coupling, neither edge is a threefold level that lies clear of the other bands, so no split-off energy is given.", "The remaining notes are on the crystal's structure and ground state.", "The crystal's relaxation moved far from the starting structure.", "Its volume ends 12% smaller and its cell's b ends 7% shorter than in the measured structure from which it began. The calculation leaves out thermal and zero-point expansion."]}, "run_times": {"this_property": ["r²SCAN single point, 2 runs (44 atoms): 6 s (24 k-points) and 39 s (100 k-points) on 16 vCPUs.", "r²SCAN single point with band energies, 3 runs (44 atoms, 24 k-points): from 7 s (bands at 15 k-points) to 19 s (bands at 88 k-points) on 16 vCPUs, summing to 44 s.", "r²SCAN+SOC single point with band energies (44 atoms, 24 k-points, with a search for the band edges over many further k-points): 30 s on 16 vCPUs (AMD EPYC).", "Together these used 32 vCPU-minutes."]}}